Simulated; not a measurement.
{"formula": "In2CrF6", "space_group": "P-1", "property": "infrared spectrum", "method": {"name": "r²SCAN+U (U = 1 eV on Cr), from the harmonic vibrations at Γ and the Born charges, with those charges from Berry phases, and with the electronic permittivity in HSE06", "program": "dft", "known_error": "In our tests of r²SCAN on 200 measured infrared and Raman lines of 41 crystals, half of the frequencies were within 1.6% and nine in ten within 7%, soft ones worst, but no intensity was compared with a measurement; none of those tests was on a magnet."}, "notes": ["In our tests HSE06's electronic permittivity was 5% below the measured one in MnO, and 7 to 25% below PBEsol+U's in four oxides.", "By symmetry, the optical modes are 12Ag, seen in Raman spectra alone; and 12Au, seen in infrared spectra alone.", "Only a few kinds of bond are examined in naming a mode's motion, so it may also stretch others.", "The lines are at their harmonic, transverse frequencies. Stability away from Γ wasn't calculated. Intensities are areas, averaged over directions and for a mole of the formula as it's written. A relative one has the largest as 100, and is null where symmetry forbids the line. Only the main shares of the kinetic energy are given.", "The remaining notes are on the crystal's structure and ground state.", "In our tests on five chlorides and bromides, the gap in r²SCAN with a U was up to 1.5 eV too narrow. We have tested no fluoride, whose gap may be several eV too narrow.", "r²SCAN+U can choose the wrong magnetic order, or give one to a crystal that really has none."], "structure": {"cell": {"a": 5.263, "b": 5.101, "c": 5.265, "alpha": 102.16, "beta": 95.75, "gamma": 85.65}, "sites": [["In", "2i", 0.3381, 0.3259, 0.5509], ["Cr", "1a", 0, 0, 0], ["F", "2i", 0.0373, 0.7324, 0.6607], ["F", "2i", 0.1711, 0.2736, 0.8737], ["F", "2i", 0.3687, 0.9448, 0.2792]], "relaxed_in": "r²SCAN+U (U = 1 eV on Cr)", "starting_structure": "a calculated one from the Alexandria database"}, "values": {"infrared_active_lines": 12, "strongest_line_cm-1": 512, "its_intensity_km_per_mol": 696, "total_intensity_km_per_mol": 2568, "highest_polar_longitudinal_frequency_cm-1": 599, "lines": [{"frequency_cm-1": 72, "symmetry": "Ag", "relative_intensity": null, "raman_active": true, "kinetic_energy": "F 89%"}, {"frequency_cm-1": 81, "symmetry": "Au", "relative_intensity": 14, "raman_active": false, "kinetic_energy": "F 59%, In 25%, Cr 16%"}, {"frequency_cm-1": 102, "symmetry": "Ag", "relative_intensity": null, "raman_active": true, "kinetic_energy": "In 57%, F 43%"}, {"frequency_cm-1": 140, "symmetry": "Ag", "relative_intensity": null, "raman_active": true, "kinetic_energy": "In 81%, F 19%"}, {"frequency_cm-1": 142, "symmetry": "Au", "relative_intensity": 7, "raman_active": false, "kinetic_energy": "F 67%, Cr 17%, In 16%"}, {"frequency_cm-1": 149, "symmetry": "Ag", "relative_intensity": null, "raman_active": true, "kinetic_energy": "F 67%, In 33%"}, {"frequency_cm-1": 153, "symmetry": "Au", "relative_intensity": 0, "raman_active": false, "kinetic_energy": "Cr 54%, F 33%"}, {"frequency_cm-1": 179, "symmetry": "Au", "relative_intensity": 38, "raman_active": false, "kinetic_energy": "F 76%, In 22%"}, {"frequency_cm-1": 195, "symmetry": "Ag", "relative_intensity": null, "raman_active": true, "kinetic_energy": "F 80%, In 20%"}, {"frequency_cm-1": 201, "symmetry": "Au", "relative_intensity": 37, "raman_active": false, "kinetic_energy": "F 50%, Cr 45%", "motion": "stretches Cr–F"}, {"frequency_cm-1": 219, "symmetry": "Ag", "relative_intensity": null, "raman_active": true, "kinetic_energy": "In 63%, F 37%"}, {"frequency_cm-1": 226, "symmetry": "Au", "relative_intensity": 1, "raman_active": false, "kinetic_energy": "F 91%"}, {"frequency_cm-1": 265, "symmetry": "Ag", "relative_intensity": null, "raman_active": true, "kinetic_energy": "F 95%"}, {"frequency_cm-1": 274, "symmetry": "Au", "relative_intensity": 15, "raman_active": false, "kinetic_energy": "F 72%, In 18%", "motion": "stretches In–F"}, {"frequency_cm-1": 285, "symmetry": "Au", "relative_intensity": 63, "raman_active": false, "kinetic_energy": "F 85%", "motion": "stretches In–F"}, {"frequency_cm-1": 286, "symmetry": "Ag", "relative_intensity": null, "raman_active": true, "kinetic_energy": "F 87%"}, {"frequency_cm-1": 330, "symmetry": "Au", "relative_intensity": 15, "raman_active": false, "kinetic_energy": "F 46%, Cr 42%"}, {"frequency_cm-1": 348, "symmetry": "Ag", "relative_intensity": null, "raman_active": true, "kinetic_energy": "F 98%", "motion": "stretches In–F and Cr–F"}, {"frequency_cm-1": 354, "symmetry": "Ag", "relative_intensity": null, "raman_active": true, "kinetic_energy": "F 94%", "motion": "stretches In–F"}, {"frequency_cm-1": 355, "symmetry": "Au", "relative_intensity": 36, "raman_active": false, "kinetic_energy": "F 94%", "motion": "stretches In–F"}, {"frequency_cm-1": 390, "symmetry": "Ag", "relative_intensity": null, "raman_active": true, "kinetic_energy": "F 97%", "motion": "stretches Cr–F and In–F"}, {"frequency_cm-1": 402, "symmetry": "Au", "relative_intensity": 42, "raman_active": false, "kinetic_energy": "F 59%, Cr 41%", "motion": "stretches Cr–F"}, {"frequency_cm-1": 512, "symmetry": "Au", "relative_intensity": 100, "raman_active": false, "kinetic_energy": "F 80%, Cr 18%", "motion": "stretches Cr–F and In–F"}, {"frequency_cm-1": 521, "symmetry": "Ag", "relative_intensity": null, "raman_active": true, "kinetic_energy": "F 95%", "motion": "stretches In–F and Cr–F"}]}, "ground_state": {"method": "r²SCAN+U", "program": "dft", "energy_above_hull_meV_per_atom": 48, "magnetic_order": "antiferromagnetic"}, "notes_on_the_results": {"notes": ["The Born charges, as means over directions and each element's atoms, are 2.70 for In, 2.33 for Cr and −1.29 for F. A line's dipole needn't follow from the mean Born charges, since their principal values run from 1.68 to 2.68 for Cr and from −2.22 to −0.64 for F."]}, "run_times": {"this_property": ["r²SCAN+U finite-difference Γ-point phonons with their ground state (18 atoms, 90 k-points, spin-polarised): 10 min on 16 vCPUs (Intel Xeon).", "r²SCAN+U single point with Berry-phase polarisation, 28 runs (18 atoms, 210 k-points, spin-polarised): 41 s to 2.5 min each on 16 vCPUs, summing to 41 min.", "HSE06 single point (18 atoms, 32 k-points, spin-polarised): 6.7 min on 16 vCPUs (Intel Xeon).", "HSE06 DFPT permittivity and Born charges with their ground state (18 atoms, 32 k-points, further k-points of its own for the field's response, spin-polarised): 11 min on 32 vCPUs (Intel Xeon).", "Together these used 21 vCPU-hours."]}}